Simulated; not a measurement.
{"formula": "Pt5Au", "space_group": "P4/mmm", "property": "magnetic moments under pressure", "method": {"name": "r²SCAN, from cells of slightly less and more volume with the shape and atoms relaxed, at 0 K", "program": "dft", "known_error": "In our tests of r²SCAN on three strongly magnetic metals, the net moment's fall with pressure was within 12% of the measured one in two of them, but three times too small in YFe₂, and in 29 crystals whose d ln m/d ln V was 1 or more, another meta-GGA found no magnetic order in half, and typically differed by a factor of two in the rest."}, "notes": ["The values leave out spin–orbit coupling."], "caution": "The crystal's structure or ground state is in some doubt; see the notes after the results.", "structure": {"cell": {"a": 2.802, "c": 11.965}, "sites": [["Pt", "1a", 0, 0, 0], ["Pt", "2g", 0, 0, 0.3255], ["Pt", "2h", 0.5, 0.5, 0.1625], ["Au", "1d", 0.5, 0.5, 0.5]], "relaxed_in": "r²SCAN", "starting_structure": "a calculated one from the Alexandria database"}, "values": {"log_moment_slope_with_log_volume": 6.89, "hydrostatic_bulk_modulus_GPa": 240}, "ground_state": {"method": "r²SCAN", "program": "dft", "energy_above_hull_meV_per_atom": 26, "magnetic_order": "ferromagnetic", "kind_of_order_is_decided_in_this_method": false}, "notes_on_the_results": {"notes": ["With 2% less and more volume (steps of 0.02 in ln V), and the shape and atoms relaxed, in the same magnetic order, the pressure changes by +5.07 and −4.52 GPa, which is a bulk modulus of 240 GPa. Each 1% of volume changes a by 0.32% and c by 0.36%.", "The integral of the spin density's size, which is 0.27 μB per atom, changes by −15.13% when squeezed and by +12.44% when stretched, so d ln m/d ln V is 6.89. The net moment changes by −0.225 and +0.183 μB per formula unit.", "The remaining notes are on the crystal's structure and ground state.", "The magnetic order is undecided, since the lowest states are too close to rank with confidence. DFT often gives a metal weak moments that the real one lacks, so this one's may not be real.", "The ground state leaves out spin–orbit coupling, which is strong on Pt, and can change or remove the moments, and with them the order and any gap."]}, "run_times": {"this_property": ["r²SCAN relaxation in a fixed cell, 5 runs (6 atoms, 972 k-points, spin-polarised): from 9 s (1 step) to 25 s (3 steps) on 16 vCPUs, summing to 80 s."]}}